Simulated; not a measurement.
{"formula": "AgAuF7", "space_group": "Pnma", "property": "electric field gradients and quadrupole couplings", "method": {"name": "r²SCAN", "program": "dft", "known_error": "These runs use the DFT code's usual PAW data, as the ground state did."}, "notes": ["The gradients are for atoms at rest. Vzz is the tensor's principal value of largest size. A coupling is the size of eQVzz/h, for the isotope's tabulated quadrupole moment Q (Stone, IAEA, INDC(NDS)-0833, 2021). A site's number counts its element's sites in the structure's order.", "Spin–orbit coupling is left out, which can move the gradients at and beside Au. In our tests it moved some heavy elements' by next to nothing, and Bi's in Bi₂Se₃ by over half.", "The gradients are those of the magnetic state, whose order, uneven filling of the orbitals or slight distortion can give a site a gradient or an asymmetry that the structure's symmetry forbids. Where it makes a site's atoms differ, the largest is given. An NQR line leaves out the hyperfine field of that order, which would split it.", "The remaining notes are on the crystal's structure and ground state.", "r²SCAN can choose the wrong magnetic order, or give one to a crystal that really has none."], "caution": "The crystal's structure or ground state is in some doubt; see the notes after the results.", "values": {"sites": {"Ag": {"Vzz_1e21_V_per_m2": 16.6, "asymmetry": 0.23}, "Au": {"Vzz_1e21_V_per_m2": -5.58, "asymmetry": 0.4, "Vzz_axis": "towards a neighbouring F", "isotope": "197Au", "quadrupole_coupling_size_MHz": 73.8, "highest_NQR_line_MHz": 37.9}, "F1": {"Vzz_1e21_V_per_m2": 26.1, "asymmetry": 0.18}, "F2": {"Vzz_1e21_V_per_m2": 33.9, "asymmetry": 0.01}, "F3": {"Vzz_1e21_V_per_m2": 22.4, "asymmetry": 0.2}, "F4": {"Vzz_1e21_V_per_m2": 29.9, "asymmetry": 0.07}, "F5": {"Vzz_1e21_V_per_m2": 27.0, "asymmetry": 0.24}}}, "structure": {"cell": {"a": 7.697, "b": 7.164, "c": 10.118}, "sites": [["Ag", "4c", 0.136, 0.25, 0.2417], ["Au", "4c", 0.3078, 0.25, 0.556], ["F", "4c", 0.0371, 0.25, 0.0236], ["F", "4c", 0.0845, 0.25, 0.6331], ["F", "4c", 0.3895, 0.25, 0.1892], ["F", "8d", 0.1179, 0.5648, 0.1804], ["F", "8d", 0.2322, 0.0691, 0.4286]], "relaxed_in": "r²SCAN", "starting_structure": "a calculated one from the Materials Project"}, "ground_state": {"method": "r²SCAN", "program": "dft", "energy_above_hull_meV_per_atom": 0, "magnetic_order": "antiferromagnetic"}, "notes_on_the_results": {"notes": ["By Löwdin's projections in the DFT code, Au's d orbitals hold 8.24 electrons, and dxy + dx²−y² − (dxz + dyz)/2 − dz² is −0.01, with z along the axis of Vzz. These counts move charge from anions to cations, so they compare only between sites with like neighbours, and to about 0.03 electron. A positive imbalance makes Vzz more positive, but uneven p orbitals, which aren't counted, often outweigh it.", "The gradient at Au is less sure than the known error says. Those of linear gold(I) were 11 to 38% too small, and those of square-planar gold(III) up to 1.9 mm/s off, most of all where the measured one is near zero.", "The remaining notes are on the crystal's structure and ground state.", "Without a U, the gap in r²SCAN of a compound with moments on an open d shell can be several times too narrow."]}, "run_times": {"this_property": ["r²SCAN single point with electric field gradients (36 atoms, 72 k-points, spin-polarised): 50 s on 16 vCPUs (Intel Xeon).", "r²SCAN single point (36 atoms, 72 k-points, spin-polarised): 1.8 min on 16 vCPUs (AMD EPYC).", "Together these used 42 vCPU-minutes."]}}